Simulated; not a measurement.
{"formula": "Ru2B3", "space_group": "P6_3/mmc", "property": "optical response and colour of a metal", "method": {"name": "r²SCAN", "program": "dft", "known_error": "In our tests on 21 metals, its reflectance near 633 nm missed the measured one by 4 percentage points in the median, but by 19 to 28 in copper, TiN and AuAl₂, and in an earlier test by 38 in VN."}, "notes": ["The spectrum is that of independent particles, without local fields or spin–orbit coupling. The free electrons' damping isn't calculated, but taken as 0.1 eV. The transitions between bands are smeared by 0.1 eV, and their lifetimes, which would smooth peaks and dips, are left out.", "A reflectance is a flat surface's at normal incidence, and the colour is that of its mirror reflection in daylight. They and ε are means over polarisations. The film is free-standing and has that mean ε, and the sunlight is AM1.5G. The sphere is far smaller than the wavelength, and a value for a range is a mean over photon energy. The dip is the lowest clear local minimum from 390 to 750 nm, and its place is only rough.", "The lowest plasmon is taken as the first energy at which ε₁ rises through zero with an ε₂ under 2, or under 5 if that zero is sharp."], "values": {"unscreened_plasma_energy_of_free_electrons_eV": 4.91, "least_unscreened_plasma_energy_over_polarisations_eV": 4.31, "polarisation_of_plasmon_and_onset": "across c", "lowest_plasmon_eV": null, "interband_onset_eV": null, "reflectance_percent": {"450 nm": 44, "550 nm": 39, "633 nm": 39, "650 nm": 40}, "permittivity_at_633_nm": {"ε1": 7.9, "ε2": 12}, "dip_in_reflectance": {"wavelength_nm": 550, "reflectance_percent": 39}, "interband_ε2": {"0.5 eV": 15, "0.75 eV": 12, "1 eV": 9.7, "1.25 eV": 16, "1.5 eV": 16, "2 eV": 11, "3 eV": 19, "5 eV": 11}, "colour_CIELAB": {"L*": 69, "a*": 3, "b*": -6, "C*": 6}, "sunlight_absorbed_by_an_opaque_piece_percent": 52, "daylight_through_a_10_nm_film_percent": 34, "width_of_hyperbolic_range_eV": 0.0, "absorption_of_a_small_sphere_in_water_um2_per_um3": {"400 to 700 nm": 9.1, "700 to 1350 nm": 7.2}, "mean_interband_ε2_from_800_to_2500_nm": 13}, "structure": {"cell": {"a": 2.907, "c": 12.769}, "sites": [["Ru", "4f", "1/3", "2/3", 0.64], ["B", "2c", "1/3", "2/3", 0.25], ["B", "4f", "1/3", "2/3", 0.0307]], "relaxed_in": "r²SCAN", "starting_structure": "a measured one from the Crystallography Open Database"}, "ground_state": {"method": "r²SCAN", "program": "dft", "energy_above_hull_meV_per_atom": 0, "magnetic_order": "none"}, "notes_on_the_results": {"notes": ["The free electrons' plasma energy is 4.91 eV (5.2 across c and 4.3 along c). The plasmon is given for light polarised across c, where the crystal conducts best. That polarisation's ε₁ first rises through zero at 1.06 eV, but with an ε₂ of 13 that is too damped to count as a plasmon. That polarisation has no plasmon up to 24 eV. By axis, the lowest plasmons are: none under 8 eV (a zero at 1.06 eV is too damped) across c and 7.36 eV (a zero at 0.87 eV is too damped) along c.", "Up to 8 eV, the mean ε₂ of the transitions between bands has local peaks of 17 at 1.4 eV, 21 at 3.4 eV, 20 at 4.5 eV and 8.8 at 7.0 eV. For light polarised across c, the ε₂ of the transitions between bands is already over 1 at 0.3 eV, the lowest energy that is looked at, so no onset is given.", "At 633 nm, depending on the polarisation, it reflects 37% across c and 44% along c, a contrast of 7 points.", "Between 0.5 and 5 eV, a small sphere of it in water absorbs with its most prominent peak at 1.88 eV, where its cross-section for each volume is 10 μm² per μm³ and ε is 4.5 + 11i for the polarisation that absorbs most. By 5 eV that cross-section has risen further, to 37. The sphere's plasmon needs ε₁ near −3.5 and a small ε₂.", "From 4.51 eV to 7.08 eV, ε₁ is negative for one polarisation and positive for another, and that is the widest of several such stretches. But to count as hyperbolic it has to be larger in size than ε₂ in both, and no such range is 0.05 eV wide. Within that stretch it comes nearest at 5.60 eV, where ε is 4.4 + 8.3i across c and −7.3 + 12i along c."]}, "run_times": {"this_property": ["r²SCAN single point with independent-particle optics (10 atoms, 900 k-points, 53 empty bands): 38 min on 4 vCPUs (Intel Xeon)."]}}